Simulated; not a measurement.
{"formula": "Na14Cd2O9", "space_group": "P-3", "property": "doping limits", "method": {"name": "r²SCAN supercells of the charged native defects, at one k-point, corrected for their size, and set against HSE06's band edges", "program": "VASP 6.6.1, with our DFT code for the band edges and the permittivity, and pydefect 0.10.1 for the correction", "known_error": "Where two crystals' limits differed by 0.75 eV or more, the one with the lower value had reached the higher measured carrier density in 26 of 26 p-type pairs, mostly against three oxides, and 36 of 47 n-type ones, and in wide gaps the limits can be too hopeful by 0.7 eV or more."}, "notes": ["The limits are from vacancies of Na, Cd and O; interstitial Na, Cd and O; the antisites O on Na, O on Cd, Na on O, Cd on O, Cd on Na and Na on Cd. Net charges are in brackets, with any spin. With its electrons paired, each is taken at its usual charges, or, if it has none, at growing charges of both signs, up to one that is too great for it, and beyond 4 only as far as its ions' full charges lead. Unpaired electrons are tried where one of those states has a level for them. A listed state needn't be the defect's stable one anywhere in the gap, and at a high charge may include carriers that the host traps beside it. The supercell has 75 atoms, and its images lie 11.5 Å apart. There, at one mean-value k-point, away from Γ, VASP relaxed 106 defect structures with PBEsol, and then, with r²SCAN, each defect's best at each charge that it held. A relaxation stops, often at its first step in the second functional, once it is predicted to gain under 4 meV more in the first or 8 meV in the second, and that gain is counted. One that runs out of steps may have up to 50 meV left. The size correction (after Kumagai and Oba) uses a static permittivity of 6.6 to 7.7 by axis.", "A limit is the Fermi level at which the first of these native defects costs nothing, and says nothing of whether a dopant dissolves or is shallow.", "The remaining notes are on the crystal's structure and ground state.", "The gap of an oxide of Zn, Cd, In or tetravalent Sn in r²SCAN is often half the real one."], "caution": "Some of these results are doubtful; see the notes after them.", "values": {"host_band_gap_eV": 2.89, "p_type_limit_above_valence_band_eV": 1.07, "n_type_limit_below_conduction_band_eV": -0.04, "growth_for_these_limits": "the best for each doping"}, "structure": {"cell": {"a": 6.728, "c": 9.374}, "sites": [["Na", "2c", 0, 0, 0.2539], ["Na", "6g", 0.0411, 0.3583, 0.0922], ["Na", "6g", 0.0609, 0.6867, 0.4094], ["Cd", "2d", "1/3", "2/3", 0.7403], ["O", "1a", 0, 0, 0], ["O", "2d", "1/3", "2/3", 0.9753], ["O", "6g", 0.0388, 0.6947, 0.6598]], "relaxed_in": "r²SCAN", "starting_structure": "a calculated one from the Materials Project"}, "ground_state": {"method": "r²SCAN", "program": "our DFT code", "energy_above_hull_meV_per_atom": 2, "magnetic_order": "none"}, "notes_on_the_results": {"notes": ["Aligned by the mean electrostatic potential, HSE06's valence-band top lies 0.69 eV below r²SCAN's, and its conduction-band bottom 0.19 eV above r²SCAN's, whose gap is 2.00 eV with the supercell's settings. The chemical potentials are bounded by the crystal's competing phases, calculated in our DFT code with r²SCAN at 0 K, and by O₂ at 1000 K and 1 bar, with free energies from CODATA and the NIST-JANAF tables. Any lower form of its own formula is ignored. These energies put the crystal 2 meV per atom above its competing phases of other formulas, which is within the functional's error, so it is taken as level with them, which narrows the chemical potentials' range or fixes them.", "p-type limit: 1.07 eV, counted from the valence-band top into the gap. With the Fermi level there, interstitial Na (+) costs nothing. This is with chemical potentials, counted from the elements at 0 K, of −1.48 eV for Na, −1.76 eV for Cd and −1.10 eV for O, in equilibrium with O₂ gas at 1000 K and 1 bar, solid Na₂O from the Materials Project and solid Na₆CdO₄ from Alexandria.", "In that growth, with the Fermi level at the valence-band top, the formation energies, in the order in which the donors would pin it, are −1.07 eV for interstitial Na (+), −0.75 eV for Cd on Na (+), −0.80 eV for interstitial Cd (2+), −0.35 eV for the O vacancy (2+), −0.48 eV for Na on O (3+), 0.47 eV for Cd on O (4+), 0.56 eV for Cd on O (3+, spin 1/2), 0.56 eV for Na on O (2+, spin 1/2), 0.97 eV for Cd on O (2+), 1.15 eV for the O vacancy (+, spin 1/2), 3.16 eV for O on Cd (2+), 1.58 eV for interstitial Cd (+, spin 1/2), 1.90 eV for Na on O (+), 2.03 eV for O on Na (+) and 3.01 eV for O on Cd (+, spin 1/2). Where a defect costs more at a greater charge, by these energies it never takes that charge with the Fermi level in the gap. For a lower form of Na on O (+) there is only a rough estimate from PBEsol, by which it would pin the Fermi level later. Interstitial Na (+) has 4 O at 2.28 to 2.41 Å and 6 Na at 2.73 Å.", "n-type limit: −0.04 eV, counted from the conduction-band bottom into the gap, and so inside the band. Only with the Fermi level there would Na on Cd (−) cost nothing. In a gap this wide, the error in that edge leaves it open whether n-type doping is hindered. This is with chemical potentials, counted from the elements at 0 K, of −0.60 eV for Na, 0.00 eV for Cd and −2.86 eV for O, in equilibrium with elemental Cd, solid Na₂O from the Materials Project and solid Na₆CdO₄ from Alexandria. The limit depends on how stable solid Na₆CdO₄ really is, for which only a predicted structure was used.", "In that growth, with the Fermi level at the conduction-band bottom, the formation energies, in the order in which the acceptors would pin it, are 0.04 eV for Na on Cd (−), 0.21 eV for the Na vacancy (−), 1.86 eV for the Cd vacancy (2−), 3.50 eV for O on Na (3−), 2.47 eV for interstitial O (2−), 4.34 eV for O on Cd (3−, spin 1/2), 2.95 eV for O on Na (2−, spin 1/2), 3.88 eV for O on Cd (2−), 2.43 eV for interstitial O (−, spin 1/2), 2.78 eV for the Cd vacancy (−, spin 1/2), 2.98 eV for O on Na (−) and 4.87 eV for O on Cd (−, spin 1/2). Where a defect costs more at a greater charge, by these energies it never takes that charge with the Fermi level in the gap. Na on Cd (−) has 4 O at 2.27 Å, where Cd had 4 O at 2.21 Å.", "HSE06 often falls short in a gap this wide. DD-RSH-CAM, a hybrid whose exact exchange follows the crystal's screening in r²SCAN, puts the band edges 4.9 eV apart, by our DFT code and without spin–orbit coupling. In oxides that is often 0.5 eV or more too wide. With its edges in place of HSE06's, the same defects would give a p-type limit of 2.56 eV and an n-type limit of 0.44 eV. In our tests on four oxides and nitrides, published n-type limits lay within about 0.2 eV of DD-RSH-CAM's, and three p-type ones between the two hybrids'.", "O on Na (3+), O on Na (2+), O on Cd (4+) and O on Cd (3+) are left out, since each doesn't hold that charge here, and takes electrons from the valence band or from distant atoms. O on Cd (4−), Na on O (−), Cd on O (2−) and Cd on O (−) are left out, since each doesn't hold that charge here, and gives electrons to the conduction band or to distant atoms. Whether a defect holds a charge was tested only in PBEsol or r²SCAN, so a state that is left out might be held with the Fermi level between r²SCAN's band edge and HSE06's. The n-type limit lies beyond r²SCAN's own band edge, so such a state could pin the Fermi level sooner. A hole or an electron in a wide orbital that is made of a band's own states is taken to move with that band's edge from r²SCAN to HSE06. The formation energies above include that change, which is 0.19 eV for interstitial Cd (+, spin 1/2)."]}, "run_times": {"this_property": ["Our DFT code, r²SCAN single point (25 atoms, 24 k-points): 13 s on 4 vCPUs (AMD EPYC).", "Our DFT code, HSE06 single point (25 atoms, 24 k-points): 55 s on 16 vCPUs (AMD EPYC).", "Our DFT code, r²SCAN single point with band energies (25 atoms, 48 k-points, bands at 4 k-points): 16 s on 4 vCPUs (AMD EPYC).", "Our DFT code, r²SCAN DFPT Γ-point phonons, permittivity and Born charges with their ground state (25 atoms, 48 k-points, further k-points of its own for the field's response): 73 s on 16 vCPUs (AMD EPYC).", "pydefect, finite-size charge corrections, 133 runs: 2 to 5 s each on 4 vCPUs (AMD EPYC), summing to 5.9 min.", "Our DFT code, r²SCAN DFPT permittivity and Born charges with their ground state (25 atoms, 48 k-points, further k-points of its own for the field's response): 54 s on 16 vCPUs (AMD EPYC).", "Our DFT code, RPA@r²SCAN dielectric matrix at one q-point with its ground state (25 atoms, 4 k-points, 1,533 empty bands, 150 eV screening cutoff): 84 s on 16 vCPUs (Intel Xeon).", "Our DFT code, DD-RSH-CAM single point (25 atoms, 24 k-points): 91 s on 16 vCPUs (Intel Xeon).", "Its runs, timed or not, include those on the perfect crystal, and any on an element, but not those behind its hull of competing phases."]}}